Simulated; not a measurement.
{"formula": "Ge2SeS", "space_group": "P2_1/m", "property": "doping limits", "method": {"name": "r²SCAN+rVV10 supercells of the charged native defects, at one k-point, corrected for their size, and set against HSE06's band edges", "program": "VASP 6.6.1, with our DFT code for the band edges and the permittivity, and pydefect 0.10.1 for the correction", "known_error": "Where two crystals' limits differed by 0.75 eV or more, the one with the lower value had reached the higher measured carrier density in 26 of 26 p-type pairs, mostly against three oxides, and 36 of 47 n-type ones, and in wide gaps the limits can be too hopeful by 0.7 eV or more."}, "notes": ["The limits are from vacancies of Ge, Se and S; interstitial Ge, Se and S; the antisites S on Ge, Se on Ge, Ge on S and Ge on Se. Net charges are in brackets, with any spin. With its electrons paired, each is taken at its usual charges. Unpaired electrons are tried where one of those states has a level for them. A listed state needn't be the defect's stable one anywhere in the gap, and at a high charge may include carriers that the host traps beside it. The supercell has 48 atoms, and its images lie 9.7 Å apart. There, at one mean-value k-point, away from Γ, VASP relaxed 36 defect structures with PBEsol, and then, with r²SCAN+rVV10, each defect's best at each charge that it held. A relaxation stops, often at its first step in the second functional, once it is predicted to gain under 4 meV more in the first or 8 meV in the second, and that gain is counted. One that runs out of steps may have up to 50 meV left. The size correction (after Kumagai and Oba) uses a static permittivity of 17 to 22 by axis.", "A limit is the Fermi level at which the first of these native defects costs nothing, and says nothing of whether a dopant dissolves or is shallow.", "The remaining notes are on the crystal's structure and ground state.", "The gap in r²SCAN+rVV10 is typically 20 to 30% too narrow, by our tests."], "values": {"host_band_gap_eV": 1.54, "p_type_limit_above_valence_band_eV": null, "n_type_limit_below_conduction_band_eV": 0.63, "growth_for_these_limits": "the only one that competing phases leave"}, "structure": {"cell": {"a": 4.499, "b": 3.708, "c": 10.725, "beta": 90.54}, "sites": [["Ge", "2e", 0.1103, 0.25, 0.3669], ["Ge", "2e", 0.3631, 0.25, 0.8847], ["Se", "2e", 0.5082, 0.25, 0.6536], ["S", "2e", 0.9856, 0.25, 0.1462]], "relaxed_in": "r²SCAN+rVV10", "starting_structure": "an ordered model of a disordered alloy, made by putting other elements into a structure from the Materials Project or the Crystallography Open Database and relaxing it with the learned potential PET-OMat"}, "ground_state": {"method": "r²SCAN+rVV10", "program": "our DFT code", "energy_above_hull_meV_per_atom": 30, "magnetic_order": "none"}, "repeats": [{"of": "the study of doping limits", "report": ["Where the record gives no value, any figure that this repeat has for it isn't a value either.", "With r²SCAN+rVV10, our DFT code recomputed the defects that set a limit in VASP, or come within 0.15 eV of that, on VASP's structures, with its own PAW files and elemental energies. The conditions of growth, the permittivity and HSE06's shift of the band edges weren't recomputed. Our DFT code's orbitals weren't examined, so VASP's runs decide which states count, and which of them move with a band edge. VASP's values are in brackets. Counted from its band edge into the gap, the n-type limit is 0.60 eV (0.63)."], "run_times": {"this_calculation": ["Our DFT code, r²SCAN+rVV10 single point, 2 runs (1 k-point): 22 s (47 atoms, charged cell) and 24 s (48 atoms) on 4 vCPUs (AMD EPYC).", "pydefect, finite-size charge corrections: 3 s on 4 vCPUs (AMD EPYC).", "Our DFT code, r²SCAN+rVV10 single point with band energies (8 atoms, 120 k-points, bands at 4 k-points): 9 s on 4 vCPUs (AMD EPYC).", "Together these used 3.9 vCPU-minutes."]}}], "notes_on_the_results": {"notes": ["Aligned by the mean electrostatic potential, HSE06's valence-band top lies 0.16 eV below r²SCAN+rVV10's, and its conduction-band bottom 0.19 eV above r²SCAN+rVV10's, whose gap is 1.20 eV with the supercell's settings. The chemical potentials are bounded by the crystal's competing phases, calculated in our DFT code with r²SCAN+rVV10 at 0 K. Any lower form of its own formula is ignored. These energies put the crystal 30 meV per atom above its competing phases of other formulas, so it is taken as level with them, which narrows the chemical potentials' range or fixes them.", "p-type limit: not settled, since the whole cell rearranged around interstitial Ge (5+), which might pin first. The structures that did settle put it at −0.43 eV or more, counted from the valence-band top into the gap. Only with the Fermi level at that value would interstitial Ge (4+) and interstitial Ge (3+, spin 1/2) cost nothing. This is with chemical potentials, counted from the elements at 0 K, of 0.00 eV for Ge, −0.48 eV for Se and −0.60 eV for S, in equilibrium with elemental Ge, solid GeS₂ from the Materials Project and solid GeSe from Alexandria. The limit depends on how stable solid GeSe really is, for which only a predicted structure was used.", "In that growth, with the Fermi level at the valence-band top, the formation energies, in the order in which the donors would pin it, are 1.71 eV for interstitial Ge (4+), 1.28 eV for interstitial Ge (3+, spin 1/2), 0.98 eV for interstitial Ge (2+), 0.99 eV for the Se vacancy (2+), 1.02 eV for the S vacancy (2+), 2.07 eV for Se on Ge (2+), 2.35 eV for S on Ge (2+), 1.37 eV for the Se vacancy (+, spin 1/2) and 1.48 eV for the S vacancy (+, spin 1/2). Where a defect costs more at a greater charge, by these energies it never takes that charge with the Fermi level in the gap. Interstitial Ge (4+) has 1 S at 2.31 Å and 2 Se at 2.63 Å, and 3 Ge atoms have moved 0.9 to 1.2 Å away from it.", "n-type limit: 0.63 eV, counted from the conduction-band bottom into the gap. With the Fermi level there, the Ge vacancy (2−) costs nothing. This is in the same growth.", "In that growth, with the Fermi level at the conduction-band bottom, the formation energies, in the order in which the acceptors would pin it, are −1.25 eV for the Ge vacancy (2−), −0.13 eV for Ge on Se (2−), −0.04 eV for Ge on S (2−), 0.74 eV for the S vacancy (2−), 1.95 eV for interstitial S (2−), 1.00 eV for Ge on Se (−, spin 1/2), 1.07 eV for Ge on S (−, spin 1/2), 1.22 eV for the S vacancy (−, spin 1/2) and 2.82 eV for interstitial S (−, spin 1/2). For the Se vacancy (2−), a lower form of interstitial S (2−) and interstitial Se (2−) there is only a rough estimate from PBEsol, by which each would pin the Fermi level later. Around the Ge vacancy (2−), its nearest S (at first 2.43 Å away) moves about 0.1 Å outwards, and its 2 nearest Se (at first 2.54 Å away) move about 0.05 Å inwards.", "S on Ge (+) and Se on Ge (+) are left out, since each doesn't hold that charge here, and takes electrons from the valence band or from distant atoms. Whether a defect holds a charge was tested only in PBEsol or r²SCAN, so a state that is left out might be held with the Fermi level between r²SCAN's band edge and HSE06's. A hole or an electron in a wide orbital that is made of a band's own states is taken to move with that band's edge from r²SCAN to HSE06. The formation energies above include that change, which is 0.31 eV for interstitial Ge (4+), 0.16 eV for interstitial Ge (3+, spin 1/2), 0.16 eV for Ge on S (−, spin 1/2) and 0.16 eV for Ge on Se (−, spin 1/2)."]}, "run_times": {"this_property": ["Our DFT code, r²SCAN single point, 2 runs (8 atoms): 7 s (60 k-points) and 12 s (200 k-points) on 4 vCPUs (AMD EPYC).", "Our DFT code, r²SCAN single point with band energies, 3 runs (8 atoms): from 6 s (60 k-points, bands at 24 k-points) to 16 s (60 k-points, bands at 110 k-points) on 4 vCPUs (AMD EPYC), summing to 33 s.", "Our DFT code, HSE06 single point with band energies (8 atoms, 96 k-points, bands at 4 k-points): 1.8 min on 16 vCPUs (AMD EPYC).", "Our DFT code, r²SCAN DFPT Γ-point phonons, permittivity and Born charges with their ground state (8 atoms, 120 k-points, 360-point k-mesh for the density and further k-points of its own for the field's response): 2.0 min on 16 vCPUs (AMD EPYC).", "pydefect, finite-size charge corrections, 55 runs: 2 to 4 s each on 4 vCPUs, summing to 2.1 min.", "Its runs, timed or not, include those on the perfect crystal, and any on an element, but not those behind its hull of competing phases."]}}